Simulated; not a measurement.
{"material": "amorphous Zn₅₅Sn₃₀Ga₁₅ oxide", "family": "amorphous oxide semiconductors", "design": {"base": "Zn", "second": "Sn", "second_percent": 30, "third": "Ga", "third_percent": 15, "fourth": null, "fourth_percent": 0}, "nominal_atomic_percent": {"Ga": 6.32, "O": 57.89, "Sn": 12.63, "Zn": 23.16}, "method": "One cell of this glass, which learned potentials quenched from the melt and DFT then relaxed. One cell's values scatter about the glass's. Springs kept the hot anions from pairing. So fast a quench leaves more disorder than a real glass has, and the composition may really crystallise or unmix. VASP then calculated the cells in r²SCAN+rVV10 at one k-point, without spin. A cell counts as relaxed if no force is over 0.15 eV/Å. A learned potential proposes how the ions follow a strain or a field, and directions in which it slides are pinned. That can leave one cell's modulus a fifth too high. The moduli are Voigt's averages, an upper bound. Neighbours are counted within 1.32 times the cation's usual distance to its three nearest anions, and their means are over the cations. The mean bond length averages each kind of bond's median. The formation energy is from the elements' crystals and molecules, whose runs had their own cutoff and k-meshes, with no correction. The electrons' responses are plain r²SCAN's. The spectrum is of independent electrons on a finer mesh, with the empty bands raised by HSE06's shift. Tauc's line is fitted where α is 30,000 to 200,000 per cm, and no gap is given where it ends well below the cells' lowest transitions. The index is at 633 nm, from ε∞ in a finite field, with that spectrum's dispersion.", "check_against_measurements": {"summary": "Against measurements on dense films and bulk glasses of oxides and oxynitrides, this method's mean error, and its root-mean-square error in a change, were: density 1% low and 5% (45 cases); Young's modulus 18% low and 21% (29 cases); index 1% high and 3% (34 cases); dielectric constant κ 3% low and 37% (76 cases); Tauc gap 13% low and 23% (31 cases, and 1 with no value). Over amorphous materials of all sorts, they were 1% high and 2% for 50 bond lengths, and 1% high and 13% for 53 coordination numbers. No formation energy or thermal conductivity was compared.", "properties": {"density": {"bar": "met", "least_change_taken_as_resolved": "12%"}, "Young's modulus": {"bar": "missed, with an error in a change of 21% (23% among films), against a bar of 11% and 64% for predicting no change", "least_change_taken_as_resolved": "26%"}, "refractive index": {"bar": "missed, with an error in a change of 4.1% among films, against a bar of 3.5% and 19% for predicting no change", "least_change_taken_as_resolved": "7%"}, "dielectric constant κ": {"bar": "missed, with an error in a change of 37% (45% among films), against a bar of 15% and 90% for predicting no change", "least_change_taken_as_resolved": "57%"}, "mean bond length": {"bar": "missed, with an error in a change of 2.7% among films, against a bar of 2% and 22% for predicting no change", "least_change_taken_as_resolved": "4%"}, "mean coordination number": {"bar": "missed, with an error in a change of 13% (15% among films), against a bar of 10% and 69% for predicting no change", "least_change_taken_as_resolved": "17%"}}}, "atoms_in_the_cell": {"Ga": 6, "O": 55, "Sn": 12, "Zn": 22}, "density_g_per_cm3": 5.905, "youngs_modulus_gpa": 114.5, "mean_coordination": 4.85, "mean_bond_length_angstrom": 2.015, "formation_energy_ev_per_atom": -1.7, "bulk_modulus_gpa": 107.452, "shear_modulus_gpa": 43.292, "failures": [], "structure_from_the_learned_potential": {"cubic_cell_side_angstrom": 10.561, "positions_angstrom": {"Ga": [[0.061, 6.124, 2.054], [7.377, 7.6, 2.584], [10.04, 7.291, 7.602], [2.611, 2.897, 9.875], [3.032, 5.507, 2.978], [3.899, 0.763, 5.673]], "O": [[5.767, 5.428, 6.395], [0.419, 7.691, 6.067], [6.589, 7.323, 0.82], [1.385, 3.899, 9.047], [7.196, 2.366, 7.082], [6.228, 7.924, 7.109], [3.346, 1.317, 9.19], [2.53, 6.945, 4.172], [9.886, 0.565, 2.443], [1.803, 1.929, 0.707], [5.793, 9.557, 9.286], [1.218, 7.39, 1.275], [2.884, 5.559, 6.691], [0.559, 6.419, 8.922], [1.508, 4.829, 2.306], [1.73, 1.943, 3.455], [7.457, 5.614, 2.872], [9.125, 7.79, 1.861], [0.448, 9.097, 3.647], [9.681, 3.347, 2.696], [6.349, 1.821, 9.618], [8.175, 9.71, 6.739], [4.108, 4.965, 4.423], [5.204, 10.48, 6.676], [3.457, 8.098, 6.953], [7.786, 8.107, 4.354], [10.135, 1.449, 5.354], [4.121, 2.507, 6.292], [7.192, 2.179, 1.945], [9.486, 5.491, 0.684], [0.494, 8.919, 8.319], [5.743, 6.387, 9.016], [9.211, 2.908, 0.031], [3.138, 9.176, 9.573], [4.438, 6.159, 2.026], [5.041, 8.281, 4.505], [4.133, 3.897, 10.359], [8.511, 9.608, 10.251], [4.798, 3.261, 2.516], [7.324, 0.513, 4.651], [8.489, 7.36, 8.677], [6.601, 4.372, 0.443], [4.489, 0.948, 1.143], [0.863, 9.867, 0.168], [3.057, 9.645, 2.054], [7.012, 3.652, 4.583], [8.794, 6.162, 6.339], [2.207, 10.528, 5.575], [10.113, 6.079, 3.842], [6.673, 9.559, 2.321], [4.633, 0.814, 3.973], [1.002, 4.125, 5.484], [9.32, 1.253, 8.222], [8.333, 4.579, 8.599], [3.318, 6.689, 9.689]], "Sn": [[6.534, 9.233, 5.539], [1.536, 7.966, 9.93], [8.498, 1.073, 6.283], [8.04, 2.637, 8.947], [7.235, 6.08, 7.597], [5.52, 2.611, 0.725], [0.718, 0.43, 4.163], [4.62, 8.082, 8.553], [8.25, 4.055, 1.579], [5.079, 5.792, 0.231], [2.804, 0.157, 0.305], [4.178, 6.683, 5.595]], "Zn": [[1.088, 6.005, 5.327], [10.157, 9.368, 1.625], [8.449, 5.153, 4.638], [4.789, 9.697, 2.903], [3.451, 1.884, 2.734], [5.819, 3.488, 6.14], [1.737, 9.032, 6.714], [5.103, 0.789, 8.452], [8.486, 7.229, 0.063], [2.75, 3.724, 5.965], [9.682, 7.896, 4.561], [7.635, 9.201, 8.504], [6.653, 9.429, 0.437], [10.209, 4.636, 9.575], [0.673, 3.631, 3.73], [2.085, 8.285, 2.889], [10.066, 10.363, 9.285], [5.754, 4.783, 3.4], [2.331, 5.456, 8.46], [6.197, 2.064, 3.784], [7.981, 0.458, 2.714], [10.552, 2.097, 1.386]]}}, "structure_relaxed_by_dft": {"cubic_cell_side_angstrom": 10.538, "positions_angstrom": {"Ga": [[0.044, 6.12, 2.051], [7.34, 7.588, 2.577], [10.014, 7.273, 7.591], [2.612, 2.887, 9.831], [3.014, 5.468, 2.965], [3.88, 0.761, 5.662]], "O": [[5.776, 5.413, 6.346], [0.425, 7.675, 6.054], [6.555, 7.309, 0.798], [1.363, 3.873, 9.014], [7.177, 2.353, 7.065], [6.202, 7.893, 7.072], [3.341, 1.299, 9.154], [2.529, 6.915, 4.162], [9.887, 0.567, 2.416], [1.852, 1.936, 0.737], [5.811, 9.544, 9.252], [1.202, 7.388, 1.273], [2.895, 5.547, 6.683], [0.548, 6.404, 8.92], [1.481, 4.804, 2.287], [1.724, 1.967, 3.483], [7.431, 5.603, 2.865], [9.098, 7.76, 1.855], [0.425, 9.07, 3.647], [9.651, 3.315, 2.691], [6.345, 1.813, 9.59], [8.165, 9.686, 6.73], [4.078, 4.913, 4.424], [5.197, 10.442, 6.652], [3.449, 8.087, 6.935], [7.758, 8.062, 4.363], [10.11, 1.441, 5.321], [4.116, 2.489, 6.321], [7.169, 2.162, 1.944], [9.446, 5.465, 0.687], [0.496, 8.9, 8.307], [5.713, 6.356, 8.977], [9.194, 2.895, 0.027], [3.163, 9.146, 9.568], [4.434, 6.135, 2.031], [5.027, 8.258, 4.477], [4.14, 3.885, 10.305], [8.523, 9.645, 10.271], [4.773, 3.266, 2.488], [7.311, 0.501, 4.635], [8.454, 7.369, 8.675], [6.585, 4.36, 0.44], [4.52, 0.911, 1.134], [0.884, 9.869, 0.16], [3.028, 9.643, 2.07], [7.006, 3.633, 4.567], [8.788, 6.153, 6.344], [2.187, 10.514, 5.563], [10.088, 6.054, 3.848], [6.665, 9.531, 2.328], [4.607, 0.83, 3.958], [0.995, 4.108, 5.507], [9.314, 1.258, 8.187], [8.297, 4.578, 8.586], [3.3, 6.662, 9.683]], "Sn": [[6.52, 9.207, 5.526], [1.544, 7.949, 9.91], [8.481, 1.071, 6.258], [8.03, 2.633, 8.918], [7.214, 6.074, 7.583], [5.512, 2.596, 0.716], [0.72, 0.424, 4.129], [4.626, 8.076, 8.524], [8.219, 4.035, 1.591], [5.062, 5.776, 0.223], [2.82, 0.153, 0.303], [4.173, 6.672, 5.574]], "Zn": [[1.085, 5.989, 5.336], [10.085, 9.36, 1.561], [8.414, 5.16, 4.641], [4.773, 9.681, 2.904], [3.42, 1.904, 2.711], [5.802, 3.471, 6.128], [1.731, 9.015, 6.691], [5.106, 0.808, 8.407], [8.445, 7.163, 0.065], [2.767, 3.717, 5.926], [9.652, 7.878, 4.562], [7.666, 9.225, 8.52], [6.638, 9.439, 0.441], [10.187, 4.616, 9.572], [0.628, 3.632, 3.755], [2.06, 8.265, 2.896], [10.086, 10.382, 9.264], [5.732, 4.775, 3.4], [2.312, 5.441, 8.439], [6.173, 2.049, 3.778], [7.984, 0.464, 2.7], [0.022, 2.111, 1.367]]}}, "run_times": ["melt and quench on the learned potential PET-MAD-S 1.6 (with VASP's single points, to correct its pressure), 6 runs (95 to 100 atoms): 2,071 to 3,615 s each on 16 vCPUs (AMD EPYC, Intel Xeon).", "r²SCAN+rVV10 relaxation in VASP, 6 runs (95 to 100 atoms): 660 to 3,370 s each on 16 vCPUs (AMD EPYC, Intel Xeon).", "r²SCAN response to a field in VASP, 4 runs (95 to 100 atoms): 1,387 to 3,445 s each on 16 vCPUs (AMD EPYC, Intel Xeon).", "r²SCAN+rVV10 force constants in VASP, 4 runs (95 to 100 atoms): 1,588 to 2,447 s each on 16 vCPUs (AMD EPYC).", "r²SCAN+rVV10 elastic constants in VASP, 6 runs (95 to 100 atoms): 2,493 to 8,530 s each on 16 vCPUs (AMD EPYC, Intel Xeon).", "HSE06 levels in VASP, 4 runs (95 to 100 atoms): 317 to 460 s each on 16 vCPUs (AMD EPYC).", "r²SCAN optical spectrum in VASP, 4 runs (95 to 100 atoms): 1,457 to 2,398 s each on 16 vCPUs (AMD EPYC)."]}